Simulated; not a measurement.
{"property": "formation energy and charge levels of a defect in a 2D semiconductor or insulator", "host": "monolayer SnS₂ (1T)", "formula": "SnS2", "defect": "Sc on a site of S", "symbol": "Sc_S", "series": ["Atoms on a site of S, in monolayer SnS₂, with what is put in changing", "Monolayers with Sc on the site of an anion, with the host changing"], "method": "Plane-wave PAW DFT in our DFT code, on a free-standing monolayer that repeats only in its plane, with no symmetry and no vibrations. r²SCAN+rVV10 made 79 rough relaxations in a cell of 36 sites at one k-point, from different sites, remade bonds, random moves and net spins, and from the lowest neutral shapes among 120 relaxations in a learned potential. The search had no starts from the learned potential PET-MAD. In 3,051 other cases its starts gave a neutral form over 0.1 eV (4% of a typical gap) below the other first starts' in 1.0%, and such a form of another defect in 2.4%. That test covered only neutral states. r²SCAN+rVV10 relaxed the lowest few at each charge in the main cell of 108 sites at Γ, and HSE06, which has no dispersion here, relaxed the lowest few of those, and each charge's shape at the next. r²SCAN+rVV10 also tried HSE06's lowest. rev-vdW-DF2 relaxed only r²SCAN+rVV10's lowest, or failing that HSE06's. Each of these three functionals has its own lattice, which is held. Forces were brought under 0.025 eV/Å. The charges from −2 to +2 were tried. The screened hybrid is a single point on HSE06's structure. It is r²SCAN with a share of exact exchange that follows the sheet's calculated screening, from 13% at short range to 100% at long range. Spin–orbit coupling is only in the values that name it, which are single points with any moment along the normal. Each listed charge's lowest state in the main cell was tested by our DFT code's search for lower electronic states. A charged cell is corrected to a lone defect by our own form of the dielectric-slab correction (after Komsa and others, Phys. Rev. X 4, 031044), with r²SCAN+rVV10's static polarisabilities and the far atoms' potentials.", "lab_check_and_known_error": "This kind missed its lab check for levels, sites and ionisation energies, and passed it for the type of doping. The levels were measured by tunnelling in Mo and W dichalcogenides on substrates, while these sheets are free, and are themselves uncertain by 0.1 to 0.35 eV. With spin–orbit shifts added, HSE06's one-electron levels missed 21 measured depths by 0.30 eV on average (14% of the gap, against a mark of 10%), mostly by being shallower, and ordered 87% of clearly different pairs rightly. Its charge transition levels missed 12 by 0.29 eV (15%), the screened hybrid's by 0.27 (14%), and both ordered only 55% rightly. HSE06 had the measured type of doping in 24 of 26 cases, and the site, shape or spin in 10 of 14, some of them measured on thicker crystals, and two hosts' ionisation energies missed by 3% on average. Before doubtful measurements were set aside those were 25 of 29, 10 of 15 and, for three hosts, 6%. No formation energy was checked against a measurement. In r²SCAN+rVV10, and mostly in Mo and W dichalcogenides, a cell about twice as large moved formation energies and levels by 0.02 eV on average (under 1% of the mean energy or gap), though a shallow carrier's can move by 0.2. In that functional VASP repeated 49 formation energies to 0.02 eV on average (0.7% of their mean size), and 99 levels to under 0.01 eV (0.3% of the gap). In 59 cases from across this kind, a search with three times the starts found an HSE06 state that was over 0.1 eV lower (4% of a typical gap) at 10 of 195 charges, by up to 0.85 eV, though at none in a Mo or W dichalcogenide.", "definitions": "A defect counts as named while its guests stay near their sites and no other atom leaves its own by most of a bond. Other defects of the same atoms, such as swaps, weren't searched in full. Charge transition levels are thermodynamic, between the lowest shapes and spins found at each charge, and include the weakly screened energy of charging a sheet in vacuum. Of the band gaps, only the screened hybrid's and G₀W₀'s have that energy too, so a level just beyond another method's edge (a negative depth) can be inside a free sheet's gap. The screened hybrid's depths can be a few tenths of an eV too large, as its gap is mostly wider than G₀W₀'s and lacks spin–orbit coupling. A substrate or a dielectric would narrow the gap, and make donors and acceptors shallower. A carrier spreads over the cell if its mean weight on the outer half of the atoms is over 60% of that on all. A charge that is only such a carrier isn't counted, and a method that doesn't hold a charge has no value for its levels. A defect that is positive at mid-gap acts as a donor, and one that is negative as an acceptor, while a neutral one may still be a deep trap. There two charges are given where a level lies within 0.1 eV, and a neutral defect's spread carrier counts as given up. The screening length is 2π times the in-plane polarisability. One-electron levels are Kohn–Sham eigenvalues above that method's valence band, aligned by the far atoms with no charge correction. They're among the ten bands on either side of the last filled one, less those that spread over the cell. Without spin or spin–orbit coupling each holds two electrons. HSE06's solid reservoirs have r²SCAN+rVV10's cells, which are scaled to its own minimum unless they hold layers, chains or molecules. In a limit that is rich in one of the host's elements, the monolayer sets the other's, and no further compound is considered. A method in which the monolayer is unstable against its elements has no such limits. Heights count from the bent sheet, and nearest atoms are in Å from the defect's middle, with z along the normal. Moments are Hirshfeld's. A small v is a vacancy.", "notes": ["In HSE06 and r²SCAN+rVV10 neutral Sc_S is metastable, since the same atoms are lower as another defect, which is described at the end. No barrier between them was calculated, and no other neutral value is of that form.", "At the charge -2, r²SCAN+rVV10 didn't hold a further electron at the defect.", "The charge +3 wasn't tried, and may be stable too."], "host_values": {"lattice_constants_Å": {"HSE06": [3.66], "r²SCAN+rVV10": [3.655], "rev-vdW-DF2": [3.683]}, "bonds_in_HSE06_Å": {"Sn–S": [2.56]}, "band_gap_eV": {"HSE06": 2.52, "screened hybrid": 3.58, "r²SCAN+rVV10": 1.95, "rev-vdW-DF2": 1.48, "r²SCAN+rVV10 with spin–orbit coupling": 1.96, "G₀W₀ from r²SCAN, on HSE06's structure": 3.38}, "valence_band_from_the_vacuum_eV": {"HSE06": -7.44, "screened hybrid": -8.03, "r²SCAN+rVV10": -7.11, "rev-vdW-DF2": -6.95, "r²SCAN+rVV10 with spin–orbit coupling": -7.11}, "static_screening_length_in_r²SCAN+rVV10_Å": 46.2, "carriers_trapped_by_the_perfect_sheet": {"about": "In the same cells and methods, the sheet with no defect was searched for a pair of holes or of electrons that traps itself, from joined atoms and broken bonds, and in HSE06 for a single carrier, from a few distortions. A positive depth means that they are lower trapped than in the band, and a negative one that the state is metastable. No barrier to trapping was calculated, and none of this was checked against a measurement.", "states": [{"carriers": "two holes", "structure_in_HSE06": "Of the host's atoms, these have drawn together: S–S from 3.66 to 2.11 Å. Of the host's atoms, these have drawn apart: S–Sn from 2.56 to 3.73 Å and S–Sn from 2.56 to 3.74 Å. The sheet bends by 0.2 Å across the cell.", "transition": "(+2/0)", "above_the_valence_band_eV": {"HSE06": 0.08, "screened hybrid": 0.51, "r²SCAN+rVV10": -0.37}}]}, "formation_energy_eV_per_formula_unit": {"HSE06": -1.36, "r²SCAN+rVV10": -1.38, "rev-vdW-DF2": -1.11}}, "formation_energy_when_neutral_eV": {"caution": "Some of these results are doubtful; see the notes after them.", "from hcp Sc and α-S": {"HSE06": 0.27, "r²SCAN+rVV10": 0.61, "rev-vdW-DF2": -0.13}, "on the two limits": "They are lower bounds, since a guest's own compounds with the host's elements may form first, which can raise them by several eV.", "Sn-rich, with Sc from hcp Sc": {"HSE06": -0.41, "r²SCAN+rVV10": -0.08, "rev-vdW-DF2": -0.68}, "S-rich, with Sc from hcp Sc": {"HSE06": 0.27, "r²SCAN+rVV10": 0.61, "rev-vdW-DF2": -0.13}, "notes_on_the_results": {"caution": ["At the charge 0 the same atoms were 1.9 eV lower as another defect, in HSE06, which isn't counted."]}}, "charge_with_the_Fermi_level_at_mid_gap": {"HSE06": "+1", "screened hybrid": "+1", "r²SCAN+rVV10": "+1", "rev-vdW-DF2": "+1"}, "charges_stable_within_the_gap": {"HSE06": [2, 1, 0, -1], "screened hybrid": [2, 1, 0, -1]}, "charge_transition_levels": [{"transition": "(+2/+1)", "caution": "Some of these results are doubtful; see the notes after them.", "from_the_vacuum_eV": {"HSE06": -6.95, "screened hybrid": -7.0, "r²SCAN+rVV10": -6.97, "rev-vdW-DF2": -7.06, "r²SCAN+rVV10 with spin–orbit coupling": -6.97}, "above_the_valence_band_eV": {"HSE06": 0.49, "screened hybrid": 1.03, "r²SCAN+rVV10": 0.14, "rev-vdW-DF2": -0.11, "r²SCAN+rVV10 with spin–orbit coupling": 0.14}, "below_the_conduction_band_eV": {"HSE06": 2.04, "screened hybrid": 2.56, "r²SCAN+rVV10": 1.81, "rev-vdW-DF2": 1.6, "r²SCAN+rVV10 with spin–orbit coupling": 1.81}, "notes_on_the_results": {"caution": ["At the charge +2 the same atoms were 1.3 eV lower as another defect, in r²SCAN+rVV10's rough search, which isn't counted."]}}, {"transition": "(+1/0)", "caution": "Some of these results are doubtful; see the notes after them.", "from_the_vacuum_eV": {"HSE06": -5.6, "screened hybrid": -5.66, "r²SCAN+rVV10": -5.67, "rev-vdW-DF2": -5.9, "r²SCAN+rVV10 with spin–orbit coupling": -5.66}, "above_the_valence_band_eV": {"HSE06": 1.84, "screened hybrid": 2.37, "r²SCAN+rVV10": 1.45, "rev-vdW-DF2": 1.04, "r²SCAN+rVV10 with spin–orbit coupling": 1.45}, "below_the_conduction_band_eV": {"HSE06": 0.68, "screened hybrid": 1.22, "r²SCAN+rVV10": 0.51, "rev-vdW-DF2": 0.44, "r²SCAN+rVV10 with spin–orbit coupling": 0.51}, "notes_on_the_results": {"caution": ["At the charge 0 the same atoms were 1.9 eV lower as another defect, in HSE06, which isn't counted."]}}, {"transition": "(0/-1)", "caution": "Some of these results are doubtful; see the notes after them.", "from_the_vacuum_eV": {"HSE06": -5.09, "screened hybrid": -5.22, "r²SCAN+rVV10": -5.28, "rev-vdW-DF2": -5.18, "r²SCAN+rVV10 with spin–orbit coupling": -5.28}, "above_the_valence_band_eV": {"HSE06": 2.36, "screened hybrid": 2.81, "r²SCAN+rVV10": 1.83, "rev-vdW-DF2": 1.76, "r²SCAN+rVV10 with spin–orbit coupling": 1.83}, "below_the_conduction_band_eV": {"HSE06": 0.17, "screened hybrid": 0.78, "r²SCAN+rVV10": 0.12, "rev-vdW-DF2": -0.28, "r²SCAN+rVV10 with spin–orbit coupling": 0.12}, "notes_on_the_results": {"caution": ["At the charge 0 the same atoms were 1.9 eV lower as another defect, in HSE06, which isn't counted. At the charge -1 the same atoms were 0.2 eV lower as another defect, in HSE06, which isn't counted."]}}], "agreement_of_the_methods": "HSE06, r²SCAN+rVV10 and rev-vdW-DF2 disagree on the sign of the formation energy from the elements, and span 0.74 eV, or 121% of the largest. HSE06, screened hybrid, r²SCAN+rVV10 and rev-vdW-DF2 agree on its charge at mid-gap. From the vacuum, the 4 functionals' (+2/+1) levels span 0.11 eV, or 4% of HSE06's gap. From the vacuum, the 4 functionals' (+1/0) levels span 0.30 eV, or 12% of HSE06's gap. From the vacuum, the 4 functionals' (0/-1) levels span 0.19 eV, or 8% of HSE06's gap.", "states": [{"charge": 2, "method": "HSE06", "net_spin_μB": 1, "structure": "One Sn lies 1.32 Å along the normal and 0.47 Å sideways from a site of Sn, with 4 S at 2.37 (×3) and 2.45 Å and 1 Sc at 3.19 Å. From it, that site's other neighbours are 1 S at 4.12 Å. One Sc lies 1.16 Å from the sheet's middle plane, in a hollow, with 4 S at 2.46, 2.49 and 2.62 (×2) Å and 3 Sn at 2.88, 3.17 and 3.19 Å. A site of S is empty, and around it Sn–Sn is 3.45 Å, against 3.66 Å in the perfect sheet. Those two sites are 2.56 Å apart. Of the host's atoms, these have drawn apart: S–Sn from 2.56 to 3.05 Å, S–Sn from 2.56 to 3.06 Å and S–Sn from 2.56 to 3.29 Å. The sheet bends by 0.4 Å across the cell.", "largest_moments_μB": ["Sn 0.29", "S 0.18", "S 0.16", "S 0.10", "S 0.05"], "Bader_charges_e": ["Sn +1.58", "Sc +1.81"], "one_electron_levels_in_the_gap_eV": {"HSE06": ["0.44: up, filled, 66% on S, 26% on Sn, 8% on Sc", "1.12: up, filled, 60% on S, 36% on Sn", "2.45: up, empty, 64% on S, 35% on Sn", "0.52: down, filled, 64% on S, 27% on Sn, 9% on Sc", "2.07: down, empty, 59% on S, 36% on Sn, 5% on Sc"], "r²SCAN+rVV10 with spin–orbit coupling": ["0.39: filled", "0.46: filled", "0.96: filled", "1.49: empty", "1.85 (×2): empty"]}, "charge_correction_eV": 2.52, "nearest_atoms": ["Sn 1.07 -0.04 -1.45", "Sc -0.58 0.69 1.17", "S 1.64 -0.66 0.85", "S -0.92 1.23 -1.23", "S 0.80 -2.24 -2.27", "Sn -3.13 -0.25 0.25", "S 2.82 1.51 -1.93", "S 0.84 2.65 1.66", "S -2.55 2.33 1.78", "Sn -1.29 -3.09 -0.40", "Sn -1.06 3.73 0.42", "Sn 2.39 -3.08 -0.36", "Sn 4.52 0.34 -0.38", "S 4.25 -1.83 -1.59", "S 0.64 -4.02 1.14", "S -3.00 -4.07 1.28", "Sn 2.54 3.50 -0.03", "S -5.04 -1.13 1.62", "S -3.26 -1.97 -1.63"], "next_states_found": [{"higher_by_eV": {"HSE06": 0.0}, "net_spin_μB": 1, "structure": "One Sn lies 1.46 Å along the normal and 0.67 Å sideways from a site of Sn, with 4 S at 2.34, 2.38 (×2) and 2.51 Å and 1 Sc at 3.19 Å. From it, that site's other neighbours are 1 S at 4.15 Å. One Sc lies 1.11 Å from the sheet's middle plane, in a hollow, with 4 S at 2.48, 2.50, 2.56 and 2.62 Å and 4 Sn at 3.04, 3.19, 3.29 and 3.41 Å. A site of S is empty, and around it Sn–Sn is 3.45 Å, against 3.66 Å in the perfect sheet. Those two sites are 2.56 Å apart. Of the host's atoms, these have drawn apart: S–Sn from 2.56 to 3.11 Å, S–Sn from 2.56 to 3.24 Å and S–Sn from 2.56 to 3.45 Å. The sheet bends by 0.4 Å across the cell."}]}, {"charge": 1, "method": "HSE06", "net_spin_μB": 0, "structure": "One Sn lies 1.49 Å along the normal and 0.61 Å sideways from a site of Sn, with 4 S at 2.35, 2.37, 2.39 and 2.48 Å and 1 Sc at 3.18 Å. From it, that site's other neighbours are 1 S at 4.10 Å. One Sc lies 0.93 Å from the sheet's middle plane, with 4 S at 2.45, 2.53, 2.70 and 2.74 Å and 4 Sn at 2.84, 3.18, 3.28 and 3.50 Å. A site of S is empty, and around it Sn–Sn is 3.30 Å, against 3.66 Å in the perfect sheet. Those two sites are 2.56 Å apart. Of the host's atoms, these have drawn apart: S–Sn from 2.56 to 3.05 Å, S–Sn from 2.56 to 3.07 Å, S–Sn from 2.56 to 3.19 Å and S–Sn from 2.56 to 3.23 Å. The sheet bends by 0.4 Å across the cell.", "Bader_charges_e": ["Sn +1.57", "Sc +1.77"], "one_electron_levels_in_the_gap_eV": {"HSE06": ["0.57: filled, 68% on S, 24% on Sn, 8% on Sc", "0.88: filled, 56% on S, 33% on Sn, 11% on Sc"], "r²SCAN+rVV10 with spin–orbit coupling": ["0.52 (×2): filled", "0.79 (×2): filled", "1.87 (×2): empty"]}, "charge_correction_eV": 0.66, "nearest_atoms": ["Sn 1.18 -0.03 -1.73", "Sc -0.66 0.54 0.80", "S 1.79 -0.58 0.62", "S 0.98 -2.24 -2.47", "S -0.86 1.17 -1.56", "S 2.91 1.60 -2.05", "S 0.76 2.53 1.45", "Sn -1.26 -2.77 -0.20", "Sn -3.24 -0.13 -0.17", "S -2.60 2.32 1.55", "Sn -1.08 3.75 0.29", "Sn 2.41 -3.01 -0.44", "Sn 4.46 0.36 -0.37", "S 4.34 -1.79 -1.64", "S -3.06 -3.93 1.30", "S 0.77 -3.96 1.19", "Sn 2.51 3.52 -0.12", "S -5.00 -0.96 1.43"], "next_states_found": [{"higher_by_eV": {"HSE06": 0.18}, "net_spin_μB": 0, "structure": "One S lies 0.09 Å outwards and 1.17 Å sideways from a site of S, with 2 Sn at 2.45 and 2.59 Å and 1 Sc at 2.72 Å. From it, that site's other neighbours are 1 Sn at 3.89 Å. One Sc lies 0.49 Å beyond the sheet's outer plane of atoms, with 3 S at 2.44, 2.50 and 2.72 Å and 2 Sn at 2.76 and 3.48 Å. A site of S is empty, and around it Sn–Sn is 3.59 and 3.75 (×2) Å, against 3.66 Å in the perfect sheet. Those two sites are 3.66 Å apart, in one plane of atoms. Of the host's atoms, these have drawn apart: S–Sn from 2.56 to 3.19 Å and S–Sn from 2.56 to 3.43 Å. The sheet bends by 0.3 Å across the cell."}]}, {"charge": 0, "method": "HSE06", "net_spin_μB": 1, "structure": "One S lies 0.51 Å inwards and 0.90 Å sideways from a site of S, with 2 Sn at 2.47 and 2.81 Å and 1 Sc at 2.58 Å. From it, that site's other neighbours are 1 Sn at 3.08 Å. One Sn lies 1.44 Å along the normal and 0.61 Å sideways from a site of Sn, with 4 S at 2.36, 2.38 (×2) and 2.47 Å and 1 Sc at 3.14 Å. From it, that site's other neighbours are 1 S at 4.06 Å. One Sc lies 0.94 Å from the sheet's middle plane, in a hollow, with 4 S at 2.45, 2.53, 2.58 and 2.76 Å and 4 Sn at 2.84, 3.14, 3.25 and 3.57 Å. A site of S is empty, and around it Sn–Sn is 3.31 Å, against 3.66 Å in the perfect sheet. Of the host's atoms, these have drawn apart: S–Sn from 2.56 to 3.04 Å, S–Sn from 2.56 to 3.12 Å, S–Sn from 2.56 to 3.13 Å and S–Sn from 2.56 to 3.18 Å. The sheet bends by 0.3 Å across the cell.", "largest_moments_μB": ["Sn 0.27", "S 0.14", "S 0.13", "S 0.10", "S 0.08", "S 0.06"], "Bader_charges_e": ["S -1.05", "Sn +1.56", "Sc +1.77"], "one_electron_levels_in_the_gap_eV": {"HSE06": ["0.58: up, filled, 68% on S, 24% on Sn, 8% on Sc", "0.92: up, filled, 58% on S, 34% on Sn, 9% on Sc", "1.62: up, filled, 65% on S, 34% on Sn", "0.59: down, filled, 68% on S, 24% on Sn, 8% on Sc", "0.94: down, filled, 58% on S, 34% on Sn, 8% on Sc", "2.38: down, empty, 63% on S, 35% on Sn"], "r²SCAN+rVV10 with spin–orbit coupling": ["0.54 (×2): filled", "0.85 (×2): filled", "1.52: filled", "1.85: empty"]}, "nearest_atoms": ["S 1.28 -0.51 0.70", "Sn 0.89 0.13 -1.65", "Sc -1.01 0.68 0.79", "S 0.68 -2.07 -2.47", "S -1.18 1.32 -1.56", "S 2.56 1.80 -1.98", "S 0.40 2.67 1.48", "Sn -1.57 -2.67 -0.31", "Sn 4.10 0.45 -0.07", "Sn -3.56 -0.03 -0.23", "S -2.97 2.47 1.54", "Sn 2.11 -2.92 -0.47", "Sn -1.41 3.86 0.26", "S 0.44 -3.86 1.12", "S 3.86 -3.78 1.27", "S 4.03 -1.75 -1.58", "S 5.84 -0.70 1.48", "S -3.38 -3.83 1.22", "Sn 2.21 3.61 -0.08", "S 3.98 2.60 1.41", "S -5.32 -0.86 1.38"], "next_states_found": [{"higher_by_eV": {"HSE06": 0.15}, "net_spin_μB": 1, "structure": "One S lies 0.20 Å beyond the sheet's outer plane of atoms, bridging two atoms, with 2 Sn at 2.43 and 2.80 Å and 1 Sc at 2.54 Å. One Sc lies 0.51 Å beyond the sheet's outer plane of atoms, in a hollow, with 3 S at 2.41 and 2.54 (×2) Å and 2 Sn at 2.78 and 3.56 Å. A site of S is empty, and around it Sn–Sn is 3.59, 3.64 and 3.70 Å, against 3.66 Å in the perfect sheet. A site of S is empty, and around it Sn–Sn is 3.72, 3.92 and 4.03 Å, against 3.66 Å in the perfect sheet. Those two sites are 3.66 Å apart, in one plane of atoms. Of the host's atoms, these have drawn apart: S–Sn from 2.56 to 3.27 Å and S–Sn from 2.56 to 3.53 Å. The sheet bends by 0.3 Å across the cell."}, {"higher_by_eV": {"HSE06": 0.18}, "net_spin_μB": 1, "structure": "One S lies 1.20 Å sideways from a site of S, with 2 Sn at 2.46 and 2.62 Å and 1 Sc at 2.68 Å. From it, that site's other neighbours are 1 Sn at 3.57 Å. One Sc lies 0.44 Å beyond the sheet's outer plane of atoms, with 3 S at 2.43, 2.51 and 2.68 Å and 2 Sn at 2.75 and 3.45 Å. A site of S is empty, and around it Sn–Sn is 3.60 and 3.77 (×2) Å, against 3.66 Å in the perfect sheet. Those two sites are 3.66 Å apart, in one plane of atoms. Of the host's atoms, these have drawn apart: S–Sn from 2.56 to 3.22 Å and S–Sn from 2.56 to 3.42 Å. The sheet bends by 0.3 Å across the cell."}]}, {"charge": -1, "method": "HSE06", "net_spin_μB": 0, "structure": "One Sc lies 0.27 Å beyond the sheet's outer plane of atoms, with 2 S at 2.47 Å and 3 Sn at 2.73 and 3.28 (×2) Å. A site of S is empty, and around it Sn–Sn is 3.40 and 3.63 (×2) Å, against 3.66 Å in the perfect sheet. Of the host's atoms, these have drawn apart: S–Sn from 2.56 to 3.02 Å (×2) and S–Sn from 2.56 to 3.33 Å (×2). The sheet bends by 0.3 Å across the cell.", "Bader_charges_e": ["Sc +1.63"], "one_electron_levels_in_the_gap_eV": {"HSE06": ["0.08: filled, 92% on S, 8% on Sn", "0.13 (×2): filled, 92% on S, 8% on Sn", "0.54: filled, 67% on S, 21% on Sn, 12% on Sc", "0.93: filled, 50% on S, 28% on Sn, 22% on Sc", "1.20: filled, 62% on S, 31% on Sn, 7% on Sc"], "r²SCAN+rVV10 with spin–orbit coupling": ["0.07 (×2): filled", "0.14 (×4): filled", "0.52 (×2): filled", "0.87 (×2): filled", "1.13 (×2): filled"]}, "charge_correction_eV": 0.52, "nearest_atoms": ["Sc 0.62 0.36 1.49", "Sn -0.62 -2.32 0.08", "Sn -2.33 0.62 0.08", "S 2.96 -0.44 1.35", "S 1.09 2.78 1.35", "Sn 1.08 0.62 -1.19", "S -2.49 -3.53 1.55", "S -4.31 -0.39 1.55", "S -2.57 -1.48 -1.49", "S 1.45 -3.62 1.44", "S -2.42 3.07 1.44"]}], "lowest_neutral_shapes_of_the_search": [{"method": "r²SCAN+rVV10, roughly, in the small cell", "above_the_lowest_eV": 0.0, "net_spin_μB": 1, "structure": "One S lies 0.22 Å beyond the sheet's outer plane of atoms, with 2 Sn at 2.45 and 2.76 Å and 1 Sc at 2.55 Å. One Sc lies 0.55 Å beyond the sheet's outer plane of atoms, in a hollow, with 3 S at 2.41 and 2.55 (×2) Å and 2 Sn at 2.78 and 3.52 Å. A site of S is empty, and around it Sn–Sn is 3.57, 3.60 and 3.68 Å, against 3.66 Å in the perfect sheet. A site of S is empty, and around it Sn–Sn is 3.73, 3.87 and 3.94 Å, against 3.66 Å in the perfect sheet. Those two sites are 3.65 Å apart, in one plane of atoms. Of the host's atoms, these have drawn apart: S–Sn from 2.57 to 3.24 Å and S–Sn from 2.57 to 3.50 Å. The sheet bends by 0.2 Å across the cell."}, {"method": "r²SCAN+rVV10, roughly, in the small cell", "above_the_lowest_eV": 0.02, "net_spin_μB": 1, "structure": "One S lies 1.16 Å sideways from a site of S, with 2 Sn at 2.48 and 2.61 Å and 1 Sc at 2.68 Å. From it, that site's other neighbours are 1 Sn at 3.49 Å. One Sc lies 0.47 Å beyond the sheet's outer plane of atoms, in a hollow, with 3 S at 2.45, 2.52 and 2.68 Å and 2 Sn at 2.76 and 3.40 Å. A site of S is empty, and around it Sn–Sn is 3.56, 3.72 and 3.74 Å, against 3.66 Å in the perfect sheet. Those two sites are 3.65 Å apart, in one plane of atoms. Of the host's atoms, these have drawn apart: S–Sn from 2.57 to 3.23 Å and S–Sn from 2.57 to 3.38 Å. The sheet bends by 0.3 Å across the cell."}, {"method": "r²SCAN+rVV10, roughly, in the small cell", "above_the_lowest_eV": 0.08, "net_spin_μB": 1, "structure": "One Sn lies 1.47 Å along the normal and 0.60 Å sideways from a site of Sn, with 4 S at 2.36 (×2), 2.39 and 2.50 Å and 1 Sc at 3.16 Å. From it, that site's other neighbours are 1 S at 4.12 Å. One Sc lies 0.96 Å from the sheet's middle plane, in a hollow, with 4 S at 2.47, 2.52, 2.59 and 2.84 Å and 4 Sn at 2.80, 3.16, 3.27 and 3.43 Å. A site of S is empty, and around it Sn–Sn is 3.27 Å, against 3.66 Å in the perfect sheet. Those two sites are 2.57 Å apart. Of the host's atoms, these have drawn apart: S–Sn from 2.57 to 3.06 Å, S–Sn from 2.57 to 3.08 Å and S–Sn from 2.57 to 3.14 Å. The sheet bends by 0.2 Å across the cell."}, {"method": "r²SCAN+rVV10, roughly, in the small cell", "above_the_lowest_eV": 0.28, "net_spin_μB": 1, "structure": "One Sc lies 0.36 Å beyond the sheet's outer plane of atoms, with 3 S at 2.45, 2.61 and 2.91 Å and 4 Sn at 2.75, 3.40, 3.42 and 3.71 Å. A site of S is empty, and around it Sn–Sn is 3.44, 3.54 and 3.58 Å, against 3.66 Å in the perfect sheet. Of the host's atoms, these have drawn apart: S–Sn from 2.57 to 3.20 Å, S–Sn from 2.57 to 3.26 Å and S–Sn from 2.57 to 3.37 Å. The sheet bends by 0.2 Å across the cell."}], "the_same_neutral_atoms_as_another_defect": {"lower_by_eV": {"HSE06": 1.86, "r²SCAN+rVV10": 1.93}, "method": "HSE06", "net_spin_μB": 1, "structure": "One Sn lies 1.75 Å beyond the sheet's outer plane of atoms, in line with a site of Sn along the normal, with 3 S at 2.55 and 2.65 (×2) Å and 1 Sc at 3.23 Å. One Sc lies 0.11 Å sideways from a site of Sn, with 5 S at 2.53, 2.55, 2.57 and 2.59 (×2) Å and 4 Sn at 3.23, 3.51, 3.63 and 3.66 Å. A site of S is empty, and around it Sn–Sn is 3.45 Å, against 3.66 Å in the perfect sheet. Those two sites are 2.56 Å apart. Of the host's atoms, these have drawn apart: S–Sn from 2.56 to 3.04 Å."}, "run_times": ["r²SCAN+rVV10 single point in our DFT code (36 atoms): 12 s on 4 vCPUs (AMD EPYC).", "r²SCAN+rVV10 rough relaxations of the search, up to eight in turn, in our DFT code, 16 runs (36 atoms): 80 to 1,420 s each on 4 vCPUs (AMD EPYC 9755).", "relaxations with a learned potential, and not DFT (36 atoms): 11 s on one shared H100.", "r²SCAN+rVV10 single point in our DFT code, 6 runs (108 atoms): 27 to 187 s each on 16 vCPUs (AMD EPYC, AMD EPYC 9755).", "r²SCAN+rVV10 relaxation in our DFT code, 13 runs (108 atoms): 120 to 698 s each on 16 vCPUs (AMD EPYC 9755).", "HSE06 single point in our DFT code (108 atoms): 14 s on one H100.", "HSE06 relaxation in our DFT code, 17 runs (108 atoms): 13 to 34 s each on one H100.", "r²SCAN+rVV10 search for a lower electronic state in our DFT code, 8 runs (108 atoms): 237 to 355 s each on 16 vCPUs (AMD EPYC 9755).", "HSE06 search for a lower electronic state in our DFT code, 6 runs (108 atoms): 26 to 36 s each on one H100.", "screened hybrid single point in our DFT code (108 atoms): 26 s on one H200.", "screened hybrid single point with a search for a lower electronic state in our DFT code, 4 runs (108 atoms): 35 to 85 s each on one H100.", "rev-vdW-DF2 single point in our DFT code (108 atoms): 23 s on 16 vCPUs (AMD EPYC).", "rev-vdW-DF2 relaxation with a search for a lower electronic state in our DFT code, 4 runs (108 atoms): 119 to 416 s each on 16 vCPUs (AMD EPYC 9755, Intel Xeon 6975P-C).", "r²SCAN+rVV10 spin–orbit single point in our DFT code (108 atoms): 13 s on one H200.", "r²SCAN+rVV10 spin–orbit single point with a search for a lower electronic state in our DFT code, 4 runs (108 atoms): 15 to 25 s each on one H100."]}